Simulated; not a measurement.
{"formula": "NiAl", "space_group": "Pm-3m", "property": "optical response and colour of a metal", "method": {"name": "r²SCAN", "program": "dft", "known_error": "In our tests on 21 metals, its reflectance near 633 nm missed the measured one by 4 percentage points in the median, but by 19 to 28 in copper, TiN and AuAl₂, and in an earlier test by 38 in VN."}, "notes": ["The spectrum is that of independent particles, without local fields or spin–orbit coupling. The free electrons' damping isn't calculated, but taken as 0.1 eV. The transitions between bands are smeared by 0.1 eV, and their lifetimes, which would smooth peaks and dips, are left out.", "A reflectance is a flat surface's at normal incidence, and the colour is that of its mirror reflection in daylight. They and ε are means over polarisations. The film is free-standing and has that mean ε, and the sunlight is AM1.5G. The sphere is far smaller than the wavelength, and a value for a range is a mean over photon energy. The dip is the lowest clear local minimum from 390 to 750 nm, and its place is only rough.", "The lowest plasmon is taken as the first energy at which ε₁ rises through zero with an ε₂ under 2, or under 5 if that zero is sharp. The strongest peak of energy loss can lie far higher. Over 8 eV ε₁ often grazes zero, so the plasmon can be many eV wide, and another zero could have counted. Its energy hasn't been tested against measurement."], "caution": "The crystal's structure or ground state is in some doubt; see the notes after the results.", "values": {"unscreened_plasma_energy_of_free_electrons_eV": 7.29, "lowest_plasmon_eV": 18.15, "interband_onset_eV": null, "reflectance_percent": {"450 nm": 51, "550 nm": 35, "633 nm": 30, "650 nm": 31}, "permittivity_at_633_nm": {"ε1": 1.7, "ε2": 6.2}, "dip_in_reflectance": {"wavelength_nm": 630, "reflectance_percent": 30}, "interband_ε2": {"0.5 eV": 4.2, "0.75 eV": 1.4, "1 eV": 1.2, "1.25 eV": 3.1, "1.5 eV": 3.7, "2 eV": 6.0, "3 eV": 11, "5 eV": 8.7}, "colour_CIELAB": {"L*": 66, "a*": 1, "b*": -17, "C*": 17}, "sunlight_absorbed_by_an_opaque_piece_percent": 37, "daylight_through_a_10_nm_film_percent": 43, "absorption_of_a_small_sphere_in_water_um2_per_um3": {"400 to 700 nm": 19, "700 to 1350 nm": 11}, "mean_interband_ε2_from_800_to_2500_nm": 2.4}, "structure": {"cell": {"a": 2.863}, "sites": [["Ni", "1a", 0, 0, 0], ["Al", "1b", 0.5, 0.5, 0.5]], "relaxed_in": "r²SCAN", "starting_structure": "a calculated one from the Materials Project"}, "ground_state": {"method": "r²SCAN", "program": "dft", "energy_above_hull_meV_per_atom": 0, "magnetic_order": "none"}, "notes_on_the_results": {"notes": ["The mean ε₁ first rises through zero at 1.87 eV, but with an ε₂ of 5.5 that is too damped to count as a plasmon. The lowest zero that is sharp, or has little loss, is the plasmon at 18.15 eV.", "Up to 8 eV, the mean ε₂ of the transitions between bands has local peaks of 17 at 2.7 eV, 19 at 4.6 eV and 11 at 6.2 eV. It is already over 1 at 0.3 eV, the lowest energy that is looked at, so no onset is given. A clear window, in which it stays under 1 just above the plasmon, is looked for only where the plasmon lies under 5 eV.", "Between 0.5 and 5 eV, a small sphere of it in water absorbs with its most prominent peak at 1.74 eV, where its cross-section for each volume is 39 μm² per μm³ and ε is −3.4 + 4.8i. By 5 eV that cross-section has risen further, to 57. The sphere's plasmon needs ε₁ near −3.5 and a small ε₂.", "The remaining notes are on the crystal's structure and ground state.", "The crystal's relaxation began in space group P4/mmm with 2 atoms in the primitive cell, and ended within 0.03 Å of the higher symmetry of space group Pm-3m.", "Learned potentials relaxed some other structures of this formula and put them higher, and DFT didn't calculate them, so one may still be lower."]}, "run_times": {"this_property": ["r²SCAN single point with independent-particle optics (2 atoms, 2,420 k-points, 14 empty bands): 2.7 min on 4 vCPUs (AMD EPYC)."]}}